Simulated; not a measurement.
{"formula": "NaInO2", "space_group": "R-3m", "property": "dielectric response", "method": {"name": "r²SCAN perturbation theory, at 0 K", "program": "dft", "known_error": "In our tests against measurements, in r²SCAN, electronic permittivities of main-group and closed-shell compounds were typically 4% too high (65 crystals), and static ones under 20 were 4% off (85, mostly measured at room temperature)."}, "notes": ["The indices and the reflectance, at normal incidence, hold well below the gap and above the vibrations, and the polarisability is by Clausius and Mossotti's relation. A single permittivity is a mean over directions, and the single index and the reflectance follow from the mean electronic permittivity. The principal indices are listed lowest first, and the birefringence is their spread.", "Tensors have x along a and y in the plane of a and b, and a Born tensor is that of the atom at its site's listed position, with a row for each direction of the field.", "The listed frequencies are harmonic, at Γ and transverse, with each degenerate set given once. Stability away from Γ wasn't calculated.", "The remaining notes are on the crystal's structure and ground state.", "The gap in r²SCAN is typically 20 to 30% too narrow, by our tests."], "caution": "The crystal's structure or ground state is in some doubt; see the notes after the results.", "values": {"static_permittivity": 9.71, "electronic_permittivity": 3.58, "ionic_permittivity": 6.13, "refractive_index": 1.89, "principal_refractive_indices": [1.745, 1.96, 1.96], "birefringence": 0.216, "reflectance_below_the_gap": 0.095, "electronic_polarisability_Å3_per_formula_unit": 5.46, "static_permittivity_tensor": [[11.0, 0, 0], [0, 11.0, 0], [0, 0, 7.14]], "electronic_permittivity_tensor": [[3.84, 0, 0], [0, 3.84, 0], [0, 0, 3.04]], "born_charges_e": [{"site": "Na", "mean": 1.11, "tensor": [[0.98, 0, 0], [0, 0.98, 0], [0, 0, 1.36]]}, {"site": "In", "mean": 2.93, "tensor": [[3.45, 0, 0], [0, 3.45, 0], [0, 0, 1.89]]}, {"site": "O", "mean": -2.02, "tensor": [[-2.22, 0, 0], [0, -2.22, 0], [0, 0, -1.63]]}], "infrared_active_frequencies_cm-1": [153, 259, 330, 406], "permittivity_that_each_adds": [0.16, 0.8, 4.6, 0.56], "other_optical_frequencies_cm-1": [327, 494], "highest_polar_longitudinal_frequency_cm-1": 552}, "structure": {"cell": {"a": 3.241, "c": 16.317}, "sites": [["Na", "3a", 0, 0, 0], ["In", "3b", 0, 0, 0.5], ["O", "6c", 0, 0, 0.2381]], "relaxed_in": "r²SCAN", "starting_structure": "a calculated one from the Materials Project"}, "ground_state": {"method": "r²SCAN", "program": "dft", "energy_above_hull_meV_per_atom": 0, "magnetic_order": "none"}, "notes_on_the_results": {"notes": ["Of the 6.13 that the ions add to the mean permittivity, 4.60 comes from the vibration at 330 cm⁻¹ (kinetic energy 81% O and 16% In), 0.80 from that at 259 cm⁻¹ (84% Na and 10% O) and 0.56 from that at 406 cm⁻¹ (71% O and 27% In). The lowest vibration that adds 0.1 or more is at 153 cm⁻¹ (84% Na and 16% In), and adds 0.16. The polar vibrations' mean frequency, weighted by what each adds and taken over inverse squares, is 308 cm⁻¹.", "The lowest optical vibration's kinetic energy is 84% Na and 16% In, and the highest one's 100% O.", "The structure's symmetry forbids piezoelectricity.", "The remaining notes are on the crystal's structure and ground state.", "Learned potentials relaxed some other structures of this formula and put them higher, and DFT didn't calculate them, so one may still be lower."]}, "run_times": {"this_property": ["r²SCAN DFPT Γ-point phonons, permittivity and Born charges with their ground state (4 atoms, 338 k-points, further k-points of its own for the field's response): 13 s on 4 vCPUs (Intel Xeon 6975P-C)."]}}